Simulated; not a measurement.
{"formula": "HfS2", "space_group": "Fd-3m", "property": "point defect", "of": {"defect": "Al on Hf's site"}, "method": {"name": "HSE06 supercell at one k-point, with the atoms held where r²SCAN left them after a search in PBEsol, and corrected for its size", "program": "VASP 6.6.1, with our DFT code for the band gap and the permittivities, and pydefect 0.10.1 for the correction"}, "notes": ["Charges from +1 to −1 were calculated, in a supercell of 48 atoms whose images lie 10.4 Å apart. There, at one mean-value k-point, away from Γ, VASP relaxed eight defect structures with PBEsol, and then, with r²SCAN, the best at each charge that the defect held. A relaxation stops, often at its first step in the second functional, once it is predicted to gain under 4 meV more in the first or 8 meV in the second, and that gain is counted. One that runs out of steps may have up to 50 meV left. The size correction (after Kumagai and Oba) uses a static permittivity of 34.", "This Al has no valence electron left to give once the defect's charge is −1, so at +1 the further holes are on the host's atoms. Only the nearest neighbours are listed, so longer bonds may be left out."], "structure": {"origin_choice": 2, "cell": {"a": 10.359}, "sites": [["Hf", "16c", 0, 0, 0], ["S", "32e", 0.246, 0.246, 0.246]], "relaxed_in": "r²SCAN", "starting_structure": "a calculated one from the Alexandria database"}, "values": {"host_band_gap_eV": 1.43, "stable_charges": [1, -1], "transition_levels": [{"charges": "+1/-1", "above_valence_band_eV": 0.46, "below_conduction_band_eV": 0.98}]}, "ground_state": {"method": "r²SCAN", "program": "our DFT code", "energy_above_hull_meV_per_atom": 9, "magnetic_order": "none"}, "notes_on_the_results": {"notes": ["VASP then ran HSE06 on three of the defect's structures and on the perfect cell, with the atoms held. Those are the states that were stable in r²SCAN or might become so, and the hybrid hasn't tested any other charge. The valence-band top is the perfect cell's highest level, moved by r²SCAN's step from its k-point to the true top, and the gap of 1.4 eV is HSE06's by our DFT code. These values leave out spin–orbit coupling, which narrows the ground state's gap by 0.05 eV.", "As the Fermi level rises through the gap, the defect's charge goes from +1 to −1. (+1/−1) lies 0.46 eV above the valence-band top and 0.98 eV below the conduction-band bottom. It takes more than one electron at once (negative U), and there the charge 0 lies 0.39 eV higher.", "Counting from the valence-band top, the study from r²SCAN's energies, in the same gap, has (+1/−1) at 0.31 eV.", "At a charge of −1, it has 6 S at 2.46 to 2.50 Å, where Hf had 6 S at 2.55 Å. At a charge of +1, it has 6 S at 2.29 to 2.51 Å, where Hf had 6 S at 2.55 Å, and lies 0.5 Å off the site, and two S have formed a bond of 2.17 Å.", "The remaining notes are on the crystal's structure and ground state.", "The crystal lies 9 meV per atom above another structure of this formula, one from the Materials Project in space group P-3m1.", "At its size, the gap in r²SCAN is typically 20 to 40% too narrow, by our tests, and can be under half the real one."], "on_the_method": {"known_error": "Only two deep acceptors' levels were checked, which were 0.06 and 0.13 eV deeper than measured."}}, "run_times": {"this_property": ["Our DFT code, HSE06 single point (12 atoms, 4×4×4 k-mesh): 33 s on 16 vCPUs (AMD EPYC).", "Our DFT code, r²SCAN single point with band energies (12 atoms, 4×4×4 k-mesh, bands at 4 k-points): 11 s on 4 vCPUs (AMD EPYC).", "Our DFT code, r²SCAN DFPT Γ-point phonons, permittivity and Born charges with their ground state (12 atoms, 5×5×5 k-mesh, further k-points of its own for the field's response): 56 s on 16 vCPUs (AMD EPYC).", "pydefect, finite-size charge corrections, 14 runs: 2 to 4 s each on 4 vCPUs, summing to 38 s.", "Its runs, timed or not, include those on the perfect crystal, and the semilocal search for the defect's structures."]}}